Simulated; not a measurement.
{"formula": "Ni2AuIn", "space_group": "P4/mmm", "property": "plasma frequency and Fermi velocity", "method": {"name": "r²SCAN", "program": "The DFT code and BoltzTraP2 26.3.1", "known_error": "In our tests on 28 metals, its plasma frequencies missed the measured ones by 13% in the median and were mostly too high, most of all in the magnets Fe and FeSn, at 1.7 and 2.6 times the measured."}, "notes": ["BoltzTraP2 interpolated the bands from 2028 irreducible k-points. The sums over the Fermi surface are at 300 K, without spin–orbit coupling. The plasma frequency is Drude's, unscreened. All electrons are taken to have one mean free path λ, which isn't calculated. Correlations that make electrons heavier are left out."], "structure": {"cell": {"a": 4.004, "c": 3.584}, "sites": [["Ni", "2e", 0, 0.5, 0.5], ["Au", "1a", 0, 0, 0], ["In", "1c", 0.5, 0.5, 0]], "relaxed_in": "r²SCAN", "starting_structure": "a calculated one from the Alexandria database"}, "values": {"plasma_frequency_eV": 3.61, "rms_fermi_velocity_1e5_m_per_s": 5.52, "resistivity_times_mean_free_path_1e-16_ohm_m2": 21.8, "lowest_plasma_frequency_eV": 3.24, "highest_plasma_frequency_eV": 4.27, "resistivity_times_mean_free_path_along_best_axis_1e-16_ohm_m2": 17.1, "resistivity_times_mean_free_path_along_worst_axis_1e-16_ohm_m2": 25.3}, "ground_state": {"method": "r²SCAN", "program": "dft", "energy_above_hull_meV_per_atom": 44, "magnetic_order": "none"}, "notes_on_the_results": {"notes": ["The plasma frequency is 3.24 eV in the ab plane and 4.27 along c, with a root mean square of 3.61. On their own k-mesh, these sums have 0.24 states per eV and atom at the Fermi level.", "The resistivity times λ is 25.3 × 10⁻¹⁶ Ω m² in the ab plane and 17.1 along c, with a harmonic mean of 21.8."]}, "run_times": {"this_property": ["r²SCAN single point with band energies, 6 runs (4 atoms, 768 k-points): from 10 s (bands at 125 k-points) to 16 s (bands at 774 k-points) on 4 vCPUs (AMD EPYC), summing to 73 s.", "r²SCAN single point with band energies (4 atoms, 768 k-points, bands at 2,028 k-points): 11 s on 16 vCPUs (AMD EPYC).", "BoltzTraP2, band interpolation and Boltzmann transport, 4 runs (4 atoms, 4 bands): from 5 s (125 irreducible k-points) to 36 s (2,028 irreducible k-points) on 4 vCPUs (AMD EPYC), summing to 55 s.", "Together these used 11 vCPU-minutes."]}}